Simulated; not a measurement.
{"formula": "LaYCo2Si2", "space_group": "P4mm", "property": "magnetic moments under pressure", "method": {"name": "r²SCAN, from cells of slightly less and more volume with the shape and atoms relaxed, at 0 K", "program": "dft", "known_error": "In our tests of r²SCAN on three strongly magnetic metals, the net moment's fall with pressure was within 12% of the measured one in two of them, but three times too small in YFe₂, and in 29 crystals whose d ln m/d ln V was 1 or more, another meta-GGA found no magnetic order in half, and typically differed by a factor of two in the rest."}, "notes": ["The remaining notes are on the crystal's structure and ground state.", "r²SCAN puts the magnetic metals Cr, Fe and Co too low in energy beside many of their compounds, so one that has been made can seem unstable, most of all where that element is among its competing phases.", "r²SCAN can give a metal moments that are too large, or that the real one lacks, and can choose the wrong order."], "caution": "The crystal's structure or ground state is in some doubt; see the notes after the results.", "structure": {"cell": {"a": 4.032, "c": 6.97}, "sites": [["La", "1a", 0, 0, 0], ["Y", "1b", 0.5, 0.5, 0.3839], ["Co", "2c", 0.5, 0, 0.674], ["Si", "1a", 0, 0, 0.5021], ["Si", "1b", 0.5, 0.5, 0.8408]], "relaxed_in": "r²SCAN", "starting_structure": "a calculated one from the Open Quantum Materials Database"}, "values": {"log_moment_slope_with_log_volume": 1.06, "hydrostatic_bulk_modulus_GPa": 66.1}, "ground_state": {"method": "r²SCAN", "program": "dft", "energy_above_hull_meV_per_atom": 13, "magnetic_order": "antiferromagnetic", "kind_of_order_is_decided_in_this_method": false}, "notes_on_the_results": {"notes": ["With 2% less and more volume (steps of 0.02 in ln V), and the shape and atoms relaxed, in the same magnetic order, the pressure changes by +1.44 and −1.20 GPa, which is a bulk modulus of 66.1 GPa. Each 1% of volume changes a by 0.16% and c by 0.68%.", "The integral of the spin density's size, which is 0.35 μB per atom, changes by −2.13% when squeezed and by +2.12% when stretched, so d ln m/d ln V is 1.06.", "The remaining notes are on the crystal's structure and ground state.", "The magnetic order is undecided, since the lowest states are too close to rank with confidence.", "In its magnetic order, a distortion strains the crystal by up to 1.0%, which is averaged out in the structure that is given."]}, "run_times": {"this_property": ["r²SCAN relaxation in a fixed cell, 8 runs (12 atoms, 360 k-points, spin-polarised): from 42 s (2 steps) to 96 s (4 steps) on 16 vCPUs, summing to 9.3 min."]}}